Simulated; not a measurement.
{"formula": "CaMg2Co9", "space_group": "R-3m", "property": "relaxed structure and formation energy", "method": {"name": "r²SCAN", "program": "dft", "known_error": "On magnetic metals in our tests, it missed measured formation enthalpies by 0.08 eV per atom and volumes by 2% on average. Its competing phases and elements may have used any of our builds. Put on one zero, their energies agreed within 0.13 meV per atom in nine of ten, but about one magnetic run in fifty ended in another state."}, "notes": ["A learned potential took the relaxation's first steps, and DFT finished it. No distortion of lower symmetry was looked for, except any that an order of spins or orbitals brings, so the crystal may be unstable against one.", "The hull is built from a list of measured and predicted phases of these elements, in the same method. Most of those were relaxed by a learned potential and then loosely by DFT, which in a few left the potential's cell as it was.", "In our tests the cohesive energies of 22 transition metals missed by 0.4 eV per atom on average, and a compound carries its elements' errors in proportion.", "The states at the Fermi level are averaged over about 0.1 eV.", "A label such as Co1 counts that element's sites, in the structure's order.", "Our list of phases has no other structure of this formula, so none was compared.", "r²SCAN puts the magnetic metals Cr, Fe and Co too low in energy beside many of their compounds, so one that has been made can seem unstable, most of all where that element is among its competing phases. In our tests, the formation energies of CoSb, Co₂P, Zr₂Co, HfCo₂, FeGe, FeSi and Cr₃Si lay about 0.1 to 0.2 eV per atom above measured ones, but those of Pt's alloys with Cr or Fe (CrPt₃, FePt, FePt₃ and Fe₃Pt) lay about as far below.", "r²SCAN can give a metal moments that are too large, or that the real one lacks, and can choose the wrong order."], "values": {"formation_energy_eV_per_atom": 0.053, "energy_above_hull_meV_per_atom": 86, "cohesive_energy_eV_per_atom": 3.95, "band_gap_eV": 0.0, "states_at_fermi_level_per_eV_per_atom": 0.67, "unenhanced_sommerfeld_coefficient_mJ_per_K2_per_mol_of_atoms": 1.58, "density_g_per_cm3": 6.32, "volume_Å3_per_atom": 13.56, "magnetic_order": "ferromagnetic", "kind_of_order_is_decided_in_this_method": true, "net_moment_μB_per_formula_unit": 14.84, "dimensions_of_bonding": 3, "is_polar": false, "nearest_neighbours_Å": {"Co–Co": 2.4, "Mg–Co": 2.81, "Ca–Co": 2.84}, "neighbours": {"Ca": "18 Co (6 at 2.84 and 12 at 3.14 Å) and 2 Mg at 3.37 Å", "Mg": "12 Co (3 at 2.81, 6 at 2.84 and 3 at 2.89 Å), 3 Mg at 3.02 Å and 1 Ca at 3.37 Å", "Co1": "6 Co at 2.40 Å and 6 Mg at 2.89 Å [icosahedron]", "Co2": "9 Co (3 at 2.41, 3 at 2.43 and 3 at 2.84 Å) and 3 Ca at 2.84 Å", "Co3": "7 Co at 2.40 to 2.49 Å, 3 Mg (1 at 2.81 and 2 at 2.84 Å) and 2 Ca at 3.14 Å [icosahedron]"}, "lowest_mixture_of_other_formulas": [{"formula": "Co", "share_of_atoms": 0.75}, {"formula": "CaMg2", "space_group": "P6_3/mmc", "share_of_atoms": 0.25, "formation_energy_eV_per_atom": -0.131, "structure_is_from": "the Materials Project"}], "energy_above_that_mixture_meV_per_atom": 86}, "structure": {"cell": {"a": 4.923, "c": 23.245}, "sites": [["Ca", "3a", 0, 0, 0], ["Mg", "6c", 0, 0, 0.1448], ["Co", "3b", 0, 0, 0.5], ["Co", "6c", 0, 0, 0.3343], ["Co", "18h", 0.165, 0.835, 0.2492]], "relaxed_in": "r²SCAN", "before_relaxation": {"source": "a guess, made by putting other elements into another crystal's structure, and relaxing or resizing it with learned potentials", "space_group": "R-3m", "cell": {"a": 4.884, "c": 23.6}, "sites": [["Ca", "3a", 0, 0, 0], ["Mg", "6c", 0, 0, 0.1447], ["Co", "3b", 0, 0, 0.5], ["Co", "6c", 0, 0, 0.3354], ["Co", "18h", 0.1642, 0.8358, 0.2488]]}}, "notes_on_the_results": {"notes": ["The formation energy is relative to fcc Ca, hcp Mg and ferromagnetic fcc Co (lower in r²SCAN than its usual form).", "The relaxed crystal is itself among the listed phases, one built by analogy with a form of CaMg₂Ni₉."]}, "run_times": {"relaxation_and_ground_state": ["The learned potential PET-OMat, first guess at the structure, which DFT may not use (12 atoms): 9 s on 4 vCPUs (Intel Xeon).", "r²SCAN single point, 8 runs (12 atoms): from 15 s (256 k-points, light settings) to 2.6 min (256 k-points, spin-polarised, light settings) on 4 vCPUs (Intel Xeon), summing to 6.5 min.", "r²SCAN single point, 8 runs (spin-polarised): from 10 s (12 atoms, 500 k-points) to 57 s (12 atoms, 256 k-points, light settings) on 16 vCPUs, summing to 4.0 min.", "r²SCAN relaxation, 4 runs (spin-polarised): from 17 s to 47 s (both of those: 12 atoms, 256 k-points, 5 steps) on 16 vCPUs, summing to 2.4 min.", "r²SCAN single point (12 atoms, 256 k-points, spin-polarised, light settings): 3.0 min on 4 vCPUs (Intel Xeon).", "r²SCAN single point with band energies (12 atoms, 500 k-points, bands at 150 k-points, spin-polarised): 18 s on 16 vCPUs (AMD EPYC).", "Together these used 2.4 vCPU-hours."]}}